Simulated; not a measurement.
{"formula": "Ca2GaVO6", "space_group": "P2_1/c", "property": "band gap", "method": {"name": "HSE06, without phonons or spin–orbit coupling, but for the values that name the coupling", "program": "dft", "known_error": "In our tests on 25 oxides of early transition metals to which it gave 2 to 4 eV, HSE06 missed the measured gap, mostly an edge of absorption, by 0.4 eV on average, and was usually too wide."}, "notes": ["HSE06's band edges were sought on its k-mesh, at points where the ground state's bands lie at or near their edges, and where its own levels pointed to a narrower gap. So a place that symmetry doesn't fix is usually taken from those bands, and is only rough.", "Coordinates of k are in the reciprocal axes of the conventional cell."], "values": {"band_gap_eV": 3.3, "gap_type": "indirect", "valence_top_at": "near k = (0.28, 0.25, −0.23)", "conduction_bottom_at": "Γ", "least_direct_gap_eV": 3.38, "least_direct_gap_at": "near k = (0.34, 0.32, −0.32)", "band_gap_with_spin_orbit_eV": 3.3}, "structure": {"cell": {"a": 5.296, "b": 5.364, "c": 9.187, "beta": 125.14}, "sites": [["Ca", "4e", 0.2575, 0.0406, 0.7494], ["Ga", "2a", 0, 0, 0], ["V", "2d", 0.5, 0, 0.5], ["O", "4e", 0.1854, 0.0148, 0.2564], ["O", "4e", 0.2547, 0.7058, 0.0365], ["O", "4e", 0.3333, 0.2181, 0.0378]], "relaxed_in": "r²SCAN", "starting_structure": "a calculated one from the Alexandria database"}, "ground_state": {"method": "r²SCAN", "program": "dft", "energy_above_hull_meV_per_atom": 65, "band_gap_eV": 2.2, "magnetic_order": "none"}, "notes_on_the_results": {"notes": ["Spin–orbit coupling doesn't change the gap in r²SCAN on this structure, and so is taken not to change HSE06's."]}, "run_times": {"this_property": ["HSE06 single point with band energies (20 atoms, 54 k-points, bands at 9 k-points): 28 s on 16 vCPUs (AMD EPYC).", "r²SCAN+SOC single point with band energies (20 atoms, 48 k-points, with a search for the band edges over many further k-points): 18 s on 16 vCPUs (AMD EPYC).", "Together these used 12 vCPU-minutes.", "Of these, the runs added for a study of the band edges with spin–orbit coupling (methods run: r²SCAN+SOC) used 4.8 vCPU-minutes.", "A calculation may also rest on runs that weren't added for it."]}}